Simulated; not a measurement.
{"formula": "ZrTi2NiPd3As4", "space_group": "Pm", "property": "orbital make-up of the electronic states", "method": {"name": "r²SCAN, with Löwdin's projections of the states", "program": "our DFT code", "known_error": "In our tests on 61 crystals, our DFT code and VASP agreed within 0.05 eV on a centre and 1 point on a share nine times in ten, but another choice of orbitals often changes a share by 10 to 60% of itself, and typically moves a centre by 0.1 eV, or by 0.3 for an early metal's d and 0.7 for a metal's p."}, "notes": ["Our DFT code projects the states on free atoms' orbitals, made orthogonal by Löwdin's method, and our own script averages over energy, so counts and shares are approximate.", "A shell's centre is the mean energy of the middle 80% of its filled states, over all its element's atoms, and its marks are the means around their 10% and 90% points. Its count includes its share of the bonds, so a formally empty shell has one too.", "Energies are from the Fermi level, and states are counted down to −12 eV, or −17 for Zr 4d, Ti 3d, As 4s and As 4p. A shell may have gaps between its marks, so its centre is a mean and needn't be a level. Weight in a distant band can pull a mark far out, and the centre too.", "Densities of states are of both spins, and are converged to about 5%, except beside narrow peaks and in dips. Those at the Fermi level are averaged over about 0.1 eV, so beside a steep edge they take in its tail.", "The rest of the states lies in shells that aren't named, such as most elements' outer s, or in no orbital, as between the atoms. Most metals' empty p shells aren't projected on, so their neighbours' counts and shares take in part of that weight."], "values": {"filled_shells": {"Zr 4d": {"electrons_per_atom": 3.0, "centre_eV": -3.09, "lower_mark_eV": -7.7, "upper_mark_eV": -0.8}, "Ti 3d": {"electrons_per_atom": 2.9, "centre_eV": -2.24, "lower_mark_eV": -6.1, "upper_mark_eV": -0.6}, "Ni 3d": {"electrons_per_atom": 8.9, "centre_eV": -2.16, "lower_mark_eV": -4.0, "upper_mark_eV": -0.9}, "Pd 4d": {"electrons_per_atom": 9.2, "centre_eV": -3.84, "lower_mark_eV": -5.7, "upper_mark_eV": -1.8}, "As 4s": {"electrons_per_atom": 1.6, "centre_eV": -12.13, "lower_mark_eV": -12.9, "upper_mark_eV": -7.5}, "As 4p": {"electrons_per_atom": 3.8, "centre_eV": -4.22, "lower_mark_eV": -6.4, "upper_mark_eV": -1.2}}, "states_at_the_fermi_level_per_eV_per_atom": 0.16, "mean_states_per_eV_per_atom_in_ranges_from_the_fermi_level": {"−1.5 to 0 eV": 0.58, "−0.3 to 0 eV": 0.14, "0 to 0.3 eV": 0.47, "0 to 1.5 eV": 0.73}, "shares_at_the_fermi_level_percent": {"Ti 3d": 46, "As 4p": 16, "Pd 4d": 13, "Ni 3d": 11, "Zr 4d": 10, "As 4s": 1, "the rest": 4}, "states_at_the_fermi_level_per_eV_per_atom_of_its_element": {"Zr 4d": 0.18, "Ti 3d": 0.4, "Ni 3d": 0.19, "Pd 4d": 0.073, "As 4s": 0.004, "As 4p": 0.072}}, "structure": {"cell": {"a": 6.37, "b": 3.838, "c": 7.511, "beta": 90.1}, "sites": [["Zr", "1a", 0, 0, 0], ["Ti", "1b", 0.083, 0.5, 0.3812], ["Ti", "1b", 0.5774, 0.5, 0.5007], ["Ni", "1a", 0.9117, 0, 0.6306], ["Pd", "1a", 0.3974, 0, 0.25], ["Pd", "1b", 0.174, 0.5, 0.7453], ["Pd", "1b", 0.6918, 0.5, 0.1186], ["As", "1a", 0.3046, 0, 0.569], ["As", "1a", 0.8022, 0, 0.334], ["As", "1b", 0.2908, 0.5, 0.0657], ["As", "1b", 0.7693, 0.5, 0.7898]], "relaxed_in": "r²SCAN", "starting_structure": "a calculated one from the Open Quantum Materials Database"}, "ground_state": {"method": "r²SCAN", "program": "our DFT code", "energy_above_hull_meV_per_atom": 13, "magnetic_order": "none"}, "notes_on_the_results": {"notes": ["Within 1.5 eV of the Fermi level the density of states, per eV and atom and averaged over about 0.1 eV, is highest (1.00) at +1.40 eV. Within 1.5 eV of the Fermi level it is lowest (0.13) at −0.05 eV."]}, "run_times": {"this_property": ["Our DFT code, r²SCAN single point with density of states (11 atoms, 270 k-points, 1,683-point k-mesh for the density of states): 88 s on 16 vCPUs (AMD EPYC)."]}}